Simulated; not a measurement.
{"formula": "LaAuSb2", "space_group": "P4/nmm", "property": "surface energy and work function", "of": {"face": "(0 0 1)", "terminations": ["La, with Sb at 0.92 Å beneath it as cut", "2 Sb, with La at 2.60 Å beneath it as cut"]}, "method": {"name": "r²SCAN+rVV10 on a slab", "program": "our DFT code", "known_error": "In our r²SCAN tests, work functions were 0.2 eV too low on average and up to 0.7 (37 faces of 16 crystals), and five elements' mean surface energies within 21% of measurement; compounds' are untested."}, "notes": ["The surface stress is rough: in our test on one face of a metal, it went from 0.8 to 1.9 N/m with the mesh and the thickness.", "The cut breaks 20.3 La–Sb (3.42 Å) bonds per nm², for the two new faces together.", "The slab's two sides differ, so its energy and stress are their means, and any pair of numbers is in the order of the terminations.", "The slab is bare and stoichiometric. A learned potential (PET-OMat) chose its cut and starting positions, from which r²SCAN+rVV10 relaxed it, with its middle held. A reconstruction may have been missed, and no other thickness was tried.", "The values leave out spin–orbit coupling.", "The remaining notes are on the crystal's structure and ground state.", "Only estimates put some other structures of this formula higher, so one may still be lower. They rest partly on a stored DFT result in VASP's r²SCAN+rVV10, shifted by a fit to the scale of our DFT code's r²SCAN+rVV10, and partly on a structure that a learned potential relaxed, and DFT didn't."], "caution": "Some of these results are doubtful; see the notes after them.", "values": {"mean_surface_energy_J_per_m2": 1.04, "work_function_eV": [3.68, 5.2], "mean_tensile_surface_stress_averaged_over_directions_N_per_m": -1.0, "outer_atoms_move_out_from_slab_middle_A": [{"La": -0.42}, {"Sb": {"least": -0.04, "greatest": 0.1}}]}, "structure": {"origin_choice": 2, "cell": {"a": 4.436, "c": 10.594}, "sites": [["La", "2c", 0.25, 0.25, 0.2545], ["Au", "2a", 0.75, 0.25, 0], ["Sb", "2b", 0.75, 0.25, 0.5], ["Sb", "2c", 0.25, 0.25, 0.8319]], "relaxed_in": "r²SCAN+rVV10", "starting_structure": "a measured one from the Crystallography Open Database", "slab": {"atoms": 32, "thickness_A": 21.2, "surface_cell": {"a": 6.27, "b": 6.27, "gamma": 90.0}}}, "ground_state": {"method": "r²SCAN+rVV10", "program": "our DFT code", "energy_above_hull_meV_per_atom": 30, "magnetic_order": "none"}, "notes_on_the_results": {"notes": ["Relaxing doubles the face's cell.", "It moves Sb atoms by up to 1.3 Å, so the values are of a face that has rearranged, and may no longer end as it was cut.", "Another cut of this face gives 1.01 J/m²."]}, "run_times": {"this_property": ["The learned potential PET-OMat, first guess at the structure, which DFT may not use (8 atoms): 11 s on 4 vCPUs (Intel Xeon).", "The learned potential PET-OMat, screening and relaxations of candidate slabs, 4 runs (at most 112 atoms): from 35 s (1 face) to 3.9 min (12 faces) on 16 vCPUs, summing to 6.3 min.", "Our DFT code, r²SCAN+rVV10 relaxation in a fixed cell, 4 runs (cell with vacuum): from 76 s (24 atoms, 36 k-points, 7 steps) to 2.5 min (32 atoms, 36 k-points, 7 steps) on 16 vCPUs (Intel Xeon), summing to 7.2 min.", "Our DFT code, r²SCAN+rVV10 single point, 7 runs: from 25 s (16 atoms, 567 k-points) to 2.1 min (32 atoms, 91 k-points, cell with vacuum) on 16 vCPUs, summing to 7.5 min.", "Our DFT code, r²SCAN+rVV10 single point (8 atoms, 1,040 k-points): 31 s on 16 vCPUs (AMD EPYC).", "Together these used 5.8 vCPU-hours.", "These runs were for 4 cuts of its faces together."]}}